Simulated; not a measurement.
{"formula": "PaNp2S3", "space_group": "C2/m", "property": "relaxed structure and formation energy", "method": {"name": "r²SCAN", "program": "dft", "known_error": "On compounds of Pa to Cm in our tests, with or without rVV10, it missed over 50 measured formation enthalpies by 0.07 to 0.08 eV per atom and 147 volumes by 2.2% on average."}, "notes": ["A learned potential took the relaxation's first steps, and DFT finished it. No distortion of lower symmetry was looked for, except any that an order of spins or orbitals brings, so the crystal may be unstable against one.", "The values with spin–orbit coupling rest on a further run, with no atom moved and the spins started along c. All the others leave it out. With Pa to Cm we haven't tested the coupling's effect on the formation energy against measurement, and it can differ much between functionals and between programs.", "The hull is built from a list of measured and predicted phases of these elements, in the same method. Most of those were relaxed by a learned potential and then loosely by DFT, which in a few left the potential's cell as it was.", "In our tests the cohesive energies of Th to Cm missed by up to 1 eV per atom.", "The states at the Fermi level are averaged over about 0.1 eV.", "A label such as Np1 counts that element's sites, in the structure's order.", "Our list of phases has no other structure of this formula, so none was compared.", "Few compounds of Pa have been made, so a missing competing phase is likelier than usual.", "A partly filled 5f shell has several states in r²SCAN, and a calculation can end in one that is up to 0.1 eV per atom above the lowest, with another gap and another ranking of the magnetic orders. In our tests, r²SCAN's volumes for metals with moments on uranium, plutonium or americium ran from 6% too small to 15% too large.", "The moments on protactinium and neptunium are the spins alone, without the orbital moment, which opposes the spin and is usually as large or larger. The real moments on protactinium and neptunium, and their order, may be quite different, and in many such metals they vanish.", "Protactinium and neptunium have no stable isotopes, so this crystal is radioactive.", "DFT can miss strong correlation in the 5f bands of protactinium and neptunium, so the real states at the Fermi level may be quite different.", "r²SCAN can give a metal moments that are too large, or that the real one lacks, and can choose the wrong order."], "values": {"formation_energy_eV_per_atom": -1.962, "energy_above_hull_meV_per_atom": 3, "cohesive_energy_eV_per_atom": 5.96, "band_gap_eV": 0.0, "states_at_fermi_level_per_eV_per_atom": 0.74, "unenhanced_sommerfeld_coefficient_mJ_per_K2_per_mol_of_atoms": 1.75, "density_g_per_cm3": 10.19, "volume_Å3_per_atom": 21.76, "magnetic_order": "ferrimagnetic", "kind_of_order_is_decided_in_this_method": true, "net_moment_μB_per_formula_unit": 3.52, "formation_energy_with_spin_orbit_eV_per_atom": -1.91, "band_gap_with_spin_orbit_eV": 0.0, "states_at_fermi_level_with_spin_orbit_per_eV_per_atom": 0.72, "dimensions_of_bonding": 3, "is_polar": false, "nearest_neighbours_Å": {"Pa–S": 2.77, "Np–S": 2.79}, "neighbours": {"Pa": "6 S (2 at 2.77 and 4 at 2.78 Å), 3 Pa at 3.90 Å and 9 Np at 3.90 to 4.01 Å [PaS₆ octahedron]", "Np1": "6 S (2 at 2.79 and 4 at 2.80 Å) [NpS₆ octahedron]", "Np2": "6 S (2 at 2.79 and 4 at 2.81 Å) [NpS₆ octahedron]", "Np3": "6 S (2 at 2.79, 2 at 2.80 and 2 at 2.81 Å) [NpS₆ octahedron]", "S1": "2 Pa at 2.77 Å and 4 Np (2 at 2.79 and 2 at 2.80 Å)", "S2": "2 Pa at 2.78 Å and 4 Np (1 at 2.79, 1 at 2.80 and 2 at 2.81 Å)"}, "shortest_distances_of_other_pairs_Å": {"Np–Np": 3.87}, "lowest_mixture_of_other_formulas": [{"formula": "PaNp3S4", "space_group": "Cmmm", "share_of_atoms": 0.667, "formation_energy_eV_per_atom": -1.992, "structure_is_from": "Alexandria"}, {"formula": "PaNpS2", "space_group": "R-3m", "share_of_atoms": 0.333, "formation_energy_eV_per_atom": -1.91, "structure_is_from": "Alexandria"}], "energy_above_that_mixture_meV_per_atom": 3}, "structure": {"cell": {"a": 6.757, "b": 11.709, "c": 6.974, "beta": 108.87}, "sites": [["Pa", "4g", 0, 0.3336, 0], ["Np", "2a", 0, 0, 0], ["Np", "2d", 0, 0.5, 0.5], ["Np", "4h", 0, 0.1653, 0.5], ["S", "4i", 0.2532, 0, 0.7529], ["S", "8j", 0.2506, 0.1682, 0.2482]], "relaxed_in": "r²SCAN", "before_relaxation": {"source": "a calculated one from the Alexandria database", "left_out_as_compressed": true, "compared_with": "the relaxed cell, which is over 3% larger"}}, "notes_on_the_results": {"notes": ["Through its 6 S, Pa shares edges with 3 Pa and 9 Np, and corners with 6 Np. Through its 6 S, Np1 shares edges with 6 Pa and 6 Np, and corners with 6 Np (Np–S–Np 179°). Through their 6 S, Np2 and Np3 each share edges with 4 Pa and 8 Np, and corners with 4 Pa and 2 Np (Np–S–Np 179°).", "The formation energy is relative to tetragonal Pa, α-Np and orthorhombic S₈."]}, "run_times": {"relaxation_and_ground_state": ["The learned potential PET-OMat, first guess at the structure, which DFT may not use (12 atoms): 10 s on 4 vCPUs (AMD EPYC).", "r²SCAN single point (12 atoms, 36 k-points, spin-polarised): 2.8 min on 4 vCPUs (Intel Xeon).", "r²SCAN single point, 22 runs (spin-polarised): from 46 s (12 atoms, 192 k-points, light settings) to 6.4 min (24 atoms, 96 k-points, light settings) on 16 vCPUs, summing to 70 min.", "r²SCAN relaxation, 2 runs (12 atoms, spin-polarised, 8 steps): 6.8 min (180 k-points) and 7.2 min (160 k-points) on 16 vCPUs (Intel Xeon).", "r²SCAN single point with band energies (12 atoms, 360 k-points, bands at 272 k-points, spin-polarised): 9.0 min on 16 vCPUs (Intel Xeon).", "r²SCAN single point with density of states (12 atoms, 80 k-points, 640-point k-mesh for the density of states, spin-polarised): 1.8 min on 16 vCPUs (Intel Xeon).", "r²SCAN+SOC single point with density of states (12 atoms, 80 k-points, 640-point k-mesh for the density of states): 4.9 min on 16 vCPUs (AMD EPYC).", "Together these used 27 vCPU-hours."]}}